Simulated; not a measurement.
{"formula": "Co2CuAl3", "space_group": "P4/mmm", "property": "orbital make-up of the electronic states", "method": {"name": "r²SCAN, with Löwdin's projections of the states", "program": "our DFT code", "known_error": "In our tests on 61 crystals, our DFT code and VASP agreed within 0.05 eV on a centre and 1 point on a share nine times in ten, but another choice of orbitals often changes a share by 10 to 60% of itself, and typically moves a centre by 0.1 eV, or by 0.3 for an early metal's d and 0.7 for a metal's p."}, "notes": ["Our DFT code projects the states on free atoms' orbitals, made orthogonal by Löwdin's method, and our own script averages over energy, so counts and shares are approximate.", "A shell's centre is the mean energy of the middle 80% of its filled states, over all its element's atoms, and its marks are the means around their 10% and 90% points. Its count includes its share of the bonds, so a formally empty shell has one too.", "Energies are from the Fermi level, and states are counted down to −12 eV, or −17 for Al 3p. A shell may have gaps between its marks, so its centre is a mean and needn't be a level. Weight in a distant band can pull a mark far out, and the centre too.", "Densities of states are of both spins, and are converged to about 5%, except beside narrow peaks and in dips. Those at the Fermi level are averaged over about 0.1 eV, so beside a steep edge they take in its tail.", "The rest of the states lies in shells that aren't named, such as most elements' outer s, or in no orbital, as between the atoms. Most metals' empty p shells aren't projected on, so their neighbours' counts and shares take in part of that weight.", "The remaining notes are on the crystal's structure and ground state.", "r²SCAN puts the magnetic metals Cr, Fe and Co too low in energy beside many of their compounds, so one that has been made can seem unstable, most of all where that element is among its competing phases.", "r²SCAN can give a metal moments that are too large, or that the real one lacks, and can choose the wrong order."], "caution": "The crystal's structure or ground state is in some doubt; see the notes after the results.", "values": {"filled_shells": {"Co 3d": {"electrons_per_atom": 8.1, "centre_eV": -2.05, "lower_mark_eV": -4.0, "upper_mark_eV": -0.9}, "Cu 3d": {"electrons_per_atom": 9.7, "centre_eV": -4.12, "lower_mark_eV": -5.3, "upper_mark_eV": -2.9}, "Al 3p": {"electrons_per_atom": 2.4, "centre_eV": -4.47, "lower_mark_eV": -8.5, "upper_mark_eV": -1.3}}, "states_at_the_fermi_level_per_eV_per_atom": 0.24, "mean_states_per_eV_per_atom_in_ranges_from_the_fermi_level": {"−1.5 to 0 eV": 0.76, "−0.3 to 0 eV": 0.26, "0 to 0.3 eV": 0.24, "0 to 1.5 eV": 0.34}, "shares_at_the_fermi_level_percent": {"Co 3d": 51, "Al 3p": 28, "Cu 3d": 4, "the rest": 17}, "states_at_the_fermi_level_per_eV_per_atom_of_its_element": {"Co 3d": 0.37, "Cu 3d": 0.058, "Al 3p": 0.14}}, "structure": {"cell": {"a": 2.848, "c": 8.803}, "sites": [["Co", "2g", 0, 0, 0.337], ["Cu", "1a", 0, 0, 0], ["Al", "1d", 0.5, 0.5, 0.5], ["Al", "2h", 0.5, 0.5, 0.1797]], "relaxed_in": "r²SCAN", "starting_structure": "a calculated one from the Alexandria database"}, "ground_state": {"method": "r²SCAN", "program": "our DFT code", "energy_above_hull_meV_per_atom": 7, "magnetic_order": "antiferromagnetic"}, "notes_on_the_results": {"notes": ["Within 1.5 eV of the Fermi level the density of states, per eV and atom and averaged over about 0.1 eV, is highest (1.68) at −1.40 eV. It stays above half of that from −2.28 to −0.93 eV, which reaches beyond those 1.5 eV. Within 1.5 eV of the Fermi level it is lowest (0.23) at +0.10 eV.", "The remaining notes are on the crystal's structure and ground state.", "In its magnetic order, a distortion strains the crystal by up to 0.9%, which is averaged out in the structure that is given."]}, "run_times": {"this_property": ["Our DFT code, r²SCAN single point with density of states (12 atoms, 588 k-points, 3,312-point k-mesh for the density of states, spin-polarised): 1.7 min on 16 vCPUs (AMD EPYC)."]}}